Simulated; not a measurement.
{"material": "Al₀.₃₇₅Ga₀.₆₂₅As/Si₀.₀₃₁₂₅Ge₀.₉₆₈₇₅ on Ge(110)", "family": "junctions between semiconductors of different families", "design": {"substrate": "Ge", "face": "110", "first": "Al0.375Ga0.625As", "second": "Si0.03125Ge0.96875"}, "junction": "Al₀.₃₇₅Ga₀.₆₂₅As/Si₀.₀₃₁₂₅Ge₀.₉₆₈₇₅ on Ge(110)", "substrate": "Ge", "face": "110", "method": "VASP. Each layer is strained to the substrate's lattice and relaxed in r²SCAN+rVV10. Its band edges are HSE06's, plus the shift that spin–orbit coupling gives the valence edge in r²SCAN. A superlattice of the two, relaxed in r²SCAN, lines them up. An alloy's conduction edge is the centre of its lowest unfolded valley. Its valence edge comes from the centre of its cell's three top levels, split again by the standard three-band formula, with its parents' calculated splitting under this strain and the cell's own strength of spin–orbit coupling.", "check_against_measurements": {"summary": "Against 14 measured junctions between families, the barrier for holes missed by 0.38 eV on average and by up to 0.75. Ten have germanium or its tin alloy as one side, six of them from one laboratory, and all ten steps came out too large in size. Only two join a III–V to a II–VI, and both came out about 0.2 eV too small. The other two, with silicon and copper chloride, came out 0.6 eV too small, and silicon-rich layers were left out of these rules after that was seen. Ten were measured on (001), where the offset depends on the interface's make-up, and all were calculated on (110). Barriers for electrons missed by 0.34 on average, their changes were no better than predicting none, and the gaps weren't scored.", "properties": {"barrier for holes": {"bar": "missed, with values 0.38 eV off on average against a bar of 0.34, though its error in a change is 0.17 where predicting no change has 0.49", "least_change_taken_as_resolved": "0.65 eV"}}, "failed": {"barrier for electrons": "an error in a change of 0.34 eV, against a bar of 0.17 and 0.33 for predicting no change"}}, "limits": "The atoms are at rest and the interfaces abrupt. Each layer is taken as coherent and uniform, whether or not it could be grown so. This method's gaps are mostly too small, by up to about 0.3 eV in cubic III–V compounds, 0.5 in cubic II–VI ones and 0.9 in ZnO, so it can close a narrow gap that is really open. Real interfaces between families mix and dope each other, which is left out. Against the centre of the top levels in cells of 256 atoms, in r²SCAN without spin–orbit coupling, an alloy's valence edge was mostly within 0.04 eV, but up to 0.12 too low in alloys of very unlike anions, whose highest, partly localised level lay up to 0.18 above it. The small cell also mixes the valleys, so the conduction edge can lie 0.3 eV above the cell's lowest level, and is then uncertain by about 0.1.", "definition": "A barrier is the step in energy that a carrier meets in passing from the first layer into the second, as the mean of the superlattice's two interfaces. For electrons it is the second layer's conduction edge less the first's, and for holes the first layer's valence edge less the second's.", "barriers_eV": {"HSE06": {"electrons": -0.262, "holes": -0.84}, "HSE06 with spin–orbit coupling": {"electrons": -0.262, "holes": -0.827}}, "alignment_as_calculated": "of type I, with both carriers in the second layer, though its smaller barrier is near enough to zero for the method's error to change the type", "first_layer": {"material": "Al0.375Ga0.625As", "cell": "one special quasirandom structure of 32 atoms", "unstrained_a_by_Vegards_law_A": 5.656, "mean_strain_in_plane_percent": -0.11, "strain_along_growth_axis_percent": 0.1, "mean_tensile_stress_in_plane_GPa": -0.2, "mean_bond_lengths_A": {"Al–As": 2.448, "Ga–As": 2.448}, "band_gap_eV": {"HSE06": 1.915, "HSE06 with spin–orbit coupling": 1.813}, "HSE06_valleys_above_conduction_edge_eV": {"Γ": [0.0], "X": [0.14, 0.14, 0.12], "Δ": [0.18, 0.18, 0.16], "L": [0.21, 0.21, 0.2, 0.2]}, "splitting_of_top_two_valence_bands_from_its_parents_under_this_strain_eV": 0.009, "small_cells_own_highest_level_above_the_valence_edge_eV": -0.001, "structure_before_relaxing": {"cell_A": [[7.99, 0.0, 0.0], [0.0, 11.3, 0.0], [0.0, 0.0, 8.004]], "symbols": ["Al", "As", "Al", "As", "Ga", "As", "Al", "As", "Al", "As", "Ga", "As", "Al", "As", "Ga", "As", "Ga", "As", "Ga", "As", "Ga", "As", "Ga", "As", "Al", "As", "Ga", "As", "Ga", "As", "Ga", "As"], "positions_A": [[0.0, 0.0, 1.0], [0.0, 1.412, 3.001], [1.998, 2.825, 3.001], [1.998, 4.238, 1.0], [0.0, 0.0, 5.002], [0.0, 1.412, 7.003], [1.998, 2.825, 7.003], [1.998, 4.238, 5.002], [0.0, 5.65, 1.0], [0.0, 7.062, 3.001], [1.998, 8.475, 3.001], [1.998, 9.888, 1.0], [0.0, 5.65, 5.002], [0.0, 7.062, 7.003], [1.998, 8.475, 7.003], [1.998, 9.888, 5.002], [3.995, 0.0, 1.0], [3.995, 1.412, 3.001], [5.993, 2.825, 3.001], [5.993, 4.238, 1.0], [3.995, 0.0, 5.002], [3.995, 1.412, 7.003], [5.993, 2.825, 7.003], [5.993, 4.238, 5.002], [3.995, 5.65, 1.0], [3.995, 7.062, 3.001], [5.993, 8.475, 3.001], [5.993, 9.888, 1.0], [3.995, 5.65, 5.002], [3.995, 7.062, 7.003], [5.993, 8.475, 7.003], [5.993, 9.888, 5.002]]}, "structure_after_relaxing": {"cell_A": [[7.99, 0.0, 0.0], [0.0, 11.3, 0.0], [0.0, 0.0, 8.007]], "symbols": ["Al", "As", "Al", "As", "Ga", "As", "Al", "As", "Al", "As", "Ga", "As", "Al", "As", "Ga", "As", "Ga", "As", "Ga", "As", "Ga", "As", "Ga", "As", "Al", "As", "Ga", "As", "Ga", "As", "Ga", "As"], "positions_A": [[-0.004, -0.001, 1.001], [0.002, 1.411, 3.002], [1.998, 2.828, 3.004], [1.997, 4.237, 1.001], [-0.003, -0.001, 5.004], [0.002, 1.411, 7.006], [1.998, 2.828, 7.004], [1.997, 4.238, 5.004], [0.001, 5.653, 1.001], [-0.001, 7.062, 3.002], [1.999, 8.477, 3.004], [1.997, 9.889, 1.001], [0.002, 5.656, 5.004], [-0.001, 7.062, 7.006], [1.999, 8.477, 7.005], [1.998, 9.889, 5.004], [3.998, -0.004, 1.001], [3.993, 1.409, 3.002], [5.991, 2.821, 3.004], [5.993, 4.238, 1.001], [3.999, -0.002, 5.004], [3.993, 1.409, 7.006], [5.991, 2.821, 7.004], [5.994, 4.239, 5.004], [3.994, 5.649, 1.001], [3.997, 7.061, 3.002], [5.991, 8.478, 3.004], [5.993, 9.885, 1.001], [3.996, 5.653, 5.004], [3.997, 7.061, 7.007], [5.991, 8.478, 7.005], [5.993, 9.886, 5.004]]}}, "second_layer": {"material": "Si0.03125Ge0.96875", "cell": "one special quasirandom structure of 32 atoms", "unstrained_a_by_Vegards_law_A": 5.643, "mean_strain_in_plane_percent": 0.12, "strain_along_growth_axis_percent": -0.03, "mean_tensile_stress_in_plane_GPa": 0.3, "mean_bond_lengths_A": {"Ge–Ge": 2.448, "Si–Ge": 2.41}, "band_gap_eV": {"HSE06": 0.812, "HSE06 with spin–orbit coupling": 0.724}, "HSE06_valleys_above_conduction_edge_eV": {"L": [0.0, 0.0, 0.02, 0.02], "Γ": [0.15], "Δ": [0.22, 0.22, 0.22], "X": [0.4, 0.4, 0.39]}, "splitting_of_top_two_valence_bands_from_its_parents_under_this_strain_eV": 0.01, "small_cells_own_highest_level_above_the_valence_edge_eV": -0.0, "structure_before_relaxing": {"cell_A": [[7.99, 0.0, 0.0], [0.0, 11.3, 0.0], [0.0, 0.0, 7.974]], "symbols": ["Si", "Ge", "Ge", "Ge", "Ge", "Ge", "Ge", "Ge", "Ge", "Ge", "Ge", "Ge", "Ge", "Ge", "Ge", "Ge", "Ge", "Ge", "Ge", "Ge", "Ge", "Ge", "Ge", "Ge", "Ge", "Ge", "Ge", "Ge", "Ge", "Ge", "Ge", "Ge"], "positions_A": [[0.0, 0.0, 0.997], [0.0, 1.412, 2.99], [1.998, 2.825, 2.99], [1.998, 4.238, 0.997], [0.0, 0.0, 4.984], [0.0, 1.412, 6.978], [1.998, 2.825, 6.978], [1.998, 4.238, 4.984], [0.0, 5.65, 0.997], [0.0, 7.062, 2.99], [1.998, 8.475, 2.99], [1.998, 9.888, 0.997], [0.0, 5.65, 4.984], [0.0, 7.062, 6.978], [1.998, 8.475, 6.978], [1.998, 9.888, 4.984], [3.995, 0.0, 0.997], [3.995, 1.412, 2.99], [5.993, 2.825, 2.99], [5.993, 4.238, 0.997], [3.995, 0.0, 4.984], [3.995, 1.412, 6.978], [5.993, 2.825, 6.978], [5.993, 4.238, 4.984], [3.995, 5.65, 0.997], [3.995, 7.062, 2.99], [5.993, 8.475, 2.99], [5.993, 9.888, 0.997], [3.995, 5.65, 4.984], [3.995, 7.062, 6.978], [5.993, 8.475, 6.978], [5.993, 9.888, 4.984]]}, "structure_after_relaxing": {"cell_A": [[7.99, 0.0, 0.0], [0.0, 11.3, 0.0], [0.0, 0.0, 7.978]], "symbols": ["Si", "Ge", "Ge", "Ge", "Ge", "Ge", "Ge", "Ge", "Ge", "Ge", "Ge", "Ge", "Ge", "Ge", "Ge", "Ge", "Ge", "Ge", "Ge", "Ge", "Ge", "Ge", "Ge", "Ge", "Ge", "Ge", "Ge", "Ge", "Ge", "Ge", "Ge", "Ge"], "positions_A": [[-0.0, -0.001, 0.997], [0.0, 1.39, 2.965], [1.993, 2.818, 2.988], [1.998, 4.238, 0.997], [0.0, -0.001, 4.986], [-0.0, 1.39, 7.008], [1.993, 2.818, 6.985], [1.993, 4.231, 4.986], [0.0, 5.649, 0.997], [0.0, 7.063, 2.992], [1.993, 8.481, 2.988], [1.971, 9.91, 0.997], [0.0, 5.649, 4.986], [0.0, 7.063, 6.981], [1.993, 8.481, 6.985], [1.997, 9.888, 4.986], [3.995, -0.0, 0.997], [3.995, 1.414, 2.991], [5.997, 2.818, 2.988], [5.993, 4.238, 0.997], [3.995, -0.0, 4.986], [3.995, 1.414, 6.981], [5.997, 2.818, 6.985], [5.998, 4.231, 4.986], [3.995, 5.65, 0.997], [3.995, 7.07, 2.987], [5.997, 8.481, 2.988], [6.02, 9.91, 0.997], [3.995, 5.649, 4.986], [3.995, 7.07, 6.985], [5.997, 8.481, 6.985], [5.993, 9.888, 4.986]]}}, "superlattice_before_relaxing": {"cell_A": [[7.99, 0.0, 0.0], [0.0, 11.3, 0.0], [0.0, 0.0, 31.97]], "symbols": ["Al", "As", "Al", "As", "Ga", "As", "Al", "As", "Al", "As", "Ga", "As", "Al", "As", "Ga", "As", "Ga", "As", "Ga", "As", "Ga", "As", "Ga", "As", "Al", "As", "Ga", "As", "Ga", "As", "Ga", "As", "Al", "As", "Al", "As", "Ga", "As", "Al", "As", "Al", "As", "Ga", "As", "Al", "As", "Ga", "As", "Ga", "As", "Ga", "As", "Ga", "As", "Ga", "As", "Al", "As", "Ga", "As", "Ga", "As", "Ga", "As", "Si", "Ge", "Ge", "Ge", "Ge", "Ge", "Ge", "Ge", "Ge", "Ge", "Ge", "Ge", "Ge", "Ge", "Ge", "Ge", "Ge", "Ge", "Ge", "Ge", "Ge", "Ge", "Ge", "Ge", "Ge", "Ge", "Ge", "Ge", "Ge", "Ge", "Ge", "Ge", "Si", "Ge", "Ge", "Ge", "Ge", "Ge", "Ge", "Ge", "Ge", "Ge", "Ge", "Ge", "Ge", "Ge", "Ge", "Ge", "Ge", "Ge", "Ge", "Ge", "Ge", "Ge", "Ge", "Ge", "Ge", "Ge", "Ge", "Ge", "Ge", "Ge", "Ge", "Ge"], "positions_A": [[7.987, 11.299, 1.001], [0.002, 1.411, 3.002], [1.998, 2.828, 3.004], [1.997, 4.237, 1.001], [7.988, 11.299, 5.004], [0.002, 1.411, 7.006], [1.998, 2.828, 7.004], [1.997, 4.238, 5.004], [0.001, 5.653, 1.001], [7.989, 7.062, 3.002], [1.999, 8.477, 3.004], [1.997, 9.889, 1.001], [0.002, 5.656, 5.004], [7.989, 7.062, 7.006], [1.999, 8.477, 7.005], [1.998, 9.889, 5.004], [3.998, 11.296, 1.001], [3.993, 1.409, 3.002], [5.991, 2.821, 3.004], [5.993, 4.238, 1.001], [3.999, 11.298, 5.004], [3.993, 1.409, 7.006], [5.991, 2.821, 7.004], [5.994, 4.239, 5.004], [3.994, 5.649, 1.001], [3.997, 7.061, 3.002], [5.991, 8.478, 3.004], [5.993, 9.885, 1.001], [3.996, 5.653, 5.004], [3.997, 7.061, 7.007], [5.991, 8.478, 7.005], [5.993, 9.886, 5.004], [7.987, 11.299, 9.008], [0.002, 1.411, 11.009], [1.998, 2.828, 11.011], [1.997, 4.237, 9.008], [7.988, 11.299, 13.011], [0.002, 1.411, 15.013], [1.998, 2.828, 15.011], [1.997, 4.238, 13.011], [0.001, 5.653, 9.008], [7.989, 7.062, 11.009], [1.999, 8.477, 11.011], [1.997, 9.889, 9.008], [0.002, 5.656, 13.011], [7.989, 7.062, 15.013], [1.999, 8.477, 15.012], [1.998, 9.889, 13.011], [3.998, 11.296, 9.008], [3.993, 1.409, 11.009], [5.991, 2.821, 11.011], [5.993, 4.238, 9.008], [3.999, 11.298, 13.011], [3.993, 1.409, 15.013], [5.991, 2.821, 15.011], [5.994, 4.239, 13.011], [3.994, 5.649, 9.008], [3.997, 7.061, 11.008], [5.991, 8.478, 11.011], [5.993, 9.885, 9.008], [3.996, 5.653, 13.011], [3.997, 7.061, 15.014], [5.991, 8.478, 15.012], [5.993, 9.886, 13.011], [7.99, 11.299, 17.011], [0.0, 1.39, 18.978], [1.993, 2.818, 19.001], [1.998, 4.238, 17.011], [0.0, 11.299, 21.0], [0.0, 1.39, 23.021], [1.993, 2.818, 22.998], [1.993, 4.231, 21.0], [0.0, 5.649, 17.011], [0.0, 7.063, 19.006], [1.993, 8.481, 19.001], [1.971, 9.91, 17.011], [0.0, 5.649, 21.0], [0.0, 7.063, 22.994], [1.993, 8.481, 22.998], [1.997, 9.888, 21.0], [3.995, 11.3, 17.011], [3.995, 1.414, 19.005], [5.997, 2.818, 19.001], [5.993, 4.238, 17.011], [3.995, 11.3, 21.0], [3.995, 1.414, 22.995], [5.997, 2.818, 22.998], [5.998, 4.231, 21.0], [3.995, 5.65, 17.011], [3.995, 7.07, 19.001], [5.997, 8.481, 19.001], [6.02, 9.91, 17.011], [3.995, 5.649, 21.0], [3.995, 7.07, 22.999], [5.997, 8.481, 22.998], [5.993, 9.888, 21.0], [7.99, 11.299, 24.989], [0.0, 1.39, 26.956], [1.993, 2.818, 26.979], [1.998, 4.238, 24.989], [0.0, 11.299, 28.978], [0.0, 1.39, 30.999], [1.993, 2.818, 30.976], [1.993, 4.231, 28.978], [0.0, 5.649, 24.989], [0.0, 7.063, 26.983], [1.993, 8.481, 26.979], [1.971, 9.91, 24.989], [0.0, 5.649, 28.978], [0.0, 7.063, 30.972], [1.993, 8.481, 30.976], [1.997, 9.888, 28.978], [3.995, 11.3, 24.989], [3.995, 1.414, 26.983], [5.997, 2.818, 26.979], [5.993, 4.238, 24.989], [3.995, 11.3, 28.978], [3.995, 1.414, 30.973], [5.997, 2.818, 30.976], [5.998, 4.231, 28.978], [3.995, 5.65, 24.989], [3.995, 7.07, 26.979], [5.997, 8.481, 26.979], [6.02, 9.91, 24.989], [3.995, 5.649, 28.978], [3.995, 7.07, 30.977], [5.997, 8.481, 30.976], [5.993, 9.888, 28.978]]}, "superlattice_after_relaxing": {"cell_A": [[7.99, 0.0, 0.0], [0.0, 11.3, 0.0], [0.0, 0.0, 31.97]], "symbols": ["Al", "As", "Al", "As", "Ga", "As", "Al", "As", "Al", "As", "Ga", "As", "Al", "As", "Ga", "As", "Ga", "As", "Ga", "As", "Ga", "As", "Ga", "As", "Al", "As", "Ga", "As", "Ga", "As", "Ga", "As", "Al", "As", "Al", "As", "Ga", "As", "Al", "As", "Al", "As", "Ga", "As", "Al", "As", "Ga", "As", "Ga", "As", "Ga", "As", "Ga", "As", "Ga", "As", "Al", "As", "Ga", "As", "Ga", "As", "Ga", "As", "Si", "Ge", "Ge", "Ge", "Ge", "Ge", "Ge", "Ge", "Ge", "Ge", "Ge", "Ge", "Ge", "Ge", "Ge", "Ge", "Ge", "Ge", "Ge", "Ge", "Ge", "Ge", "Ge", "Ge", "Ge", "Ge", "Ge", "Ge", "Ge", "Ge", "Ge", "Ge", "Si", "Ge", "Ge", "Ge", "Ge", "Ge", "Ge", "Ge", "Ge", "Ge", "Ge", "Ge", "Ge", "Ge", "Ge", "Ge", "Ge", "Ge", "Ge", "Ge", "Ge", "Ge", "Ge", "Ge", "Ge", "Ge", "Ge", "Ge", "Ge", "Ge", "Ge", "Ge"], "positions_A": [[7.989, 11.255, 1.004], [0.003, 1.326, 3.031], [2.0, 2.736, 3.017], [1.996, 4.18, 1.029], [7.988, 11.223, 5.029], [0.003, 1.336, 7.027], [1.998, 2.753, 7.006], [1.997, 4.162, 5.006], [0.001, 5.61, 1.009], [7.99, 6.981, 3.034], [2.001, 8.392, 3.015], [2.003, 9.837, 1.026], [0.002, 5.579, 5.028], [7.989, 6.987, 7.024], [1.999, 8.403, 7.01], [1.999, 9.813, 5.01], [3.997, 11.276, 0.977], [3.992, 1.323, 3.026], [5.989, 2.73, 3.02], [5.994, 4.182, 1.032], [3.998, 11.223, 5.024], [3.992, 1.336, 7.021], [5.991, 2.745, 7.01], [5.996, 4.162, 5.011], [3.994, 5.605, 1.005], [3.996, 6.976, 3.032], [5.989, 8.392, 3.014], [5.987, 9.836, 1.024], [3.998, 5.576, 5.03], [3.996, 6.986, 7.027], [5.991, 8.403, 7.01], [5.993, 9.811, 5.01], [7.987, 11.225, 9.025], [0.002, 1.337, 11.027], [1.998, 2.752, 11.0], [1.996, 4.162, 9.004], [7.987, 11.205, 13.019], [-0.005, 1.342, 15.024], [1.997, 2.779, 15.012], [1.995, 4.157, 12.993], [0.0, 5.577, 9.019], [7.989, 6.986, 11.018], [2.0, 8.4, 11.003], [1.996, 9.815, 9.007], [0.001, 5.57, 13.012], [7.99, 7.021, 14.99], [1.991, 8.464, 15.042], [1.999, 9.805, 12.994], [3.998, 11.221, 9.017], [3.992, 1.337, 11.014], [5.99, 2.746, 11.006], [5.994, 4.164, 9.008], [4.0, 11.21, 13.005], [4.0, 1.365, 14.984], [5.992, 2.798, 15.041], [5.998, 4.155, 13.001], [3.995, 5.569, 9.021], [3.996, 6.981, 11.02], [5.99, 8.399, 11.003], [5.994, 9.812, 9.007], [3.999, 5.57, 13.024], [3.995, 7.036, 14.998], [5.999, 8.463, 15.046], [5.992, 9.8, 12.995], [7.99, 11.334, 17.025], [0.002, 1.476, 18.957], [1.991, 2.911, 18.998], [1.998, 4.262, 16.967], [0.001, 11.379, 20.979], [0.0, 1.467, 23.003], [1.992, 2.896, 22.999], [1.993, 4.308, 21.001], [0.004, 5.674, 17.041], [-0.001, 7.152, 18.991], [1.993, 8.569, 18.997], [1.962, 9.945, 16.976], [-0.0, 5.727, 20.983], [-0.0, 7.141, 22.979], [1.993, 8.56, 22.997], [1.996, 9.966, 20.998], [3.996, 11.32, 17.037], [3.993, 1.505, 18.987], [5.999, 2.904, 18.998], [5.992, 4.271, 16.977], [3.995, 11.378, 20.981], [3.995, 1.491, 22.98], [5.998, 2.896, 22.997], [5.997, 4.308, 20.999], [3.991, 5.676, 17.04], [3.996, 7.16, 18.986], [5.997, 8.57, 19.0], [6.028, 9.944, 16.979], [3.995, 5.727, 20.982], [3.995, 7.148, 22.982], [5.997, 8.56, 22.998], [5.994, 9.967, 21.0], [7.99, 11.379, 24.969], [-0.0, 1.468, 26.931], [1.992, 2.898, 26.982], [1.998, 4.317, 24.989], [-0.0, 11.397, 28.957], [-0.001, 1.433, 31.001], [1.994, 2.846, 30.927], [1.996, 4.33, 28.975], [-0.0, 5.73, 24.976], [-0.0, 7.144, 26.97], [1.992, 8.564, 26.983], [1.968, 9.991, 24.988], [-0.0, 5.747, 28.972], [-0.001, 7.086, 31.013], [1.998, 8.494, 30.933], [1.995, 9.981, 28.984], [3.995, 11.378, 24.976], [3.995, 1.494, 26.969], [5.998, 2.898, 26.982], [5.992, 4.317, 24.988], [3.995, 11.39, 28.968], [3.996, 1.442, 31.0], [5.997, 2.848, 30.931], [5.994, 4.33, 28.976], [3.995, 5.731, 24.974], [3.995, 7.155, 26.962], [5.998, 8.564, 26.983], [6.022, 9.991, 24.988], [3.995, 5.748, 28.96], [3.996, 7.082, 31.007], [5.991, 8.495, 30.93], [5.995, 9.982, 28.983]]}, "run_times": ["r²SCAN+rVV10 relaxation of a strained layer in VASP, 2 runs (32 atoms): 756 to 2,300 s each on 16 vCPUs (AMD EPYC).", "r²SCAN and HSE06 levels of a strained layer in VASP, 2 runs (32 atoms): 938 to 3,986 s each on 16 vCPUs (AMD EPYC).", "r²SCAN levels of a strained layer, without and with spin–orbit coupling, in VASP, 2 runs (32 atoms): 504 to 894 s each on 16 vCPUs (Intel Xeon).", "r²SCAN relaxation of the superlattice in VASP (128 atoms): 1,749 s on 60 vCPUs (AMD EPYC)."]}